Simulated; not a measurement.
{"material": "amorphous SiO₂/largely crystalline HfO₂ with an oxide layer of 75% Dy and 25% Ta", "family": "dipole layers between amorphous silica and largely crystalline hafnia", "design": {"dopant": "Dy", "codopant": "Ta", "share": 25}, "added_cations_1e14_per_cm2": {"Dy": 5.44, "Ta": 1.81}, "method": "Learned potentials made this structure. NEP89 quenched the two films, and PET-MAD relaxed them, and then, with every mass set to 25 u, melted the middle of the stack at 5000 K, held it at 3200 K for 4.5 ps, cooled it to 1400 K in 9 ps and then to 100 K, and relaxed it. r²SCAN in our DFT code at 500 eV (PAW, Γ point, dipole correction) then relaxed it for up to 12 steps, towards 0.12 eV/Å. Atoms tagged 0 stayed where the potentials put them, and those tagged 2 moved as one body. The undoped stacks' and crystalline oxides' values were calculated beforehand in our DFT code, with the same PAW files. A threshold shift is the vacuum step of a blank, which is the same stack with a layer of HfO₂, less this stack's. The learned potential is poor for open 4f shells, so it melted Y in place of Dy, and only the DFT relaxation tells the two apart. There Dy is trivalent, with its 4f electrons held in the core, so their levels are left out of the gap.", "check_against_measurements": "This method missed its check: for six elements, differences between mean shifts were 0.32 V off, where 0.25 was allowed and predicting no change gives 0.44. That supports a large change's direction, and not its size. The other quantities are unchecked. Measured with Dy alone, in other stacks: about −0.25 V from a 1 nm cap, of which an unknown share reached the interface (Van Elshocht et al., Journal of Vacuum Science and Technology B 27, 209, 2009).", "limits": "There is no silicon channel, gate metal or fixed charge, and the layer was put at the interface by hand. The potentials have no explicit long-range electrostatics. PET-MAD's energies favour large dipoles more than r²SCAN's do, so it probably exaggerates differences between layers. The slab's free faces can set its gap. The melt's height is fixed by an assumed volume for each oxide, which the added thickness mostly repeats.", "note": "This is one small glass. Its step scatters from glass to glass by 0.6 to 1.2 V, depending on the layer, so only the mean of many is a prediction. A state's shares are as our DFT code divides it among the atoms, and another division would give other shares.", "caution": "Some of these results are doubtful; see the notes after them.", "zero_of_the_shifts": "The blank only adds HfO₂ to HfO₂, which should shift nothing, yet its vacuum step lies 0.26 ± 0.05 V from that of the stack with no layer, for an unknown cause. So the zero of these shifts is unsure by about that much, and those from the blank were mostly more negative than the measured ones.", "threshold_shift_of_all_cells_V": {"mean": -0.302, "standard_error": 0.072, "cells": 127, "mean_from_the_stack_with_no_layer": -0.039}, "r2SCAN": {"vacuum_step_hafnia_less_silica_eV": -0.423, "slab_gap_eV": 4.17, "highest_filled_state_shares": {"Si": 0.0, "O": 0.96, "Hf": 0.04, "Dy": 0.0, "Ta": 0.0}, "lowest_empty_state_shares": {"Si": 0.01, "O": 0.44, "Hf": 0.23, "Dy": 0.11, "Ta": 0.2}, "threshold_shift_V": -0.428, "largest_force_left_eV_per_angstrom": 0.3, "dopants": {"Dy": {"effective_coordination_number": 5.14, "oxygen_bond_angstrom": 2.243, "share_of_its_oxygens_on_Si": 0.29, "share_of_its_oxygens_on_Hf": 0.67}, "Ta": {"effective_coordination_number": 4.81, "oxygen_bond_angstrom": 1.916, "share_of_its_oxygens_on_Si": 0.1, "share_of_its_oxygens_on_Hf": 0.7}}, "Si_O_Si_bridges": 44, "oxygens_on_one_Si": 8, "O_O_bonds": 0}, "structure_from_the_learned_potentials": {"cell_angstrom": [10.5, 10.5, 29.0], "elements": "Si O Si O O O O O O Si O O O O Si Si O Si O Si O O O O Si O Si Si O O Si O O Si Si Si O O O Si O Si O O O Si Si Si Si O O O O O O O O O O O Si Si O O Si O O Si O O O O O O O Hf Hf O O Hf O O O Hf O O Hf O Hf O O Hf O Hf O O Hf Hf O O Hf O O Hf O O O O Hf Hf Hf O O O O O Hf O Hf O O O O O O O O Hf Hf O O O Hf Hf Hf O O O O O O Hf Hf O Dy O O O Dy O Ta O O Dy O O O O Ta O O Dy O Dy Dy O", "tags": "0001010000110101000111100111100111110110010100100001100100011101111000111121211111212121212121111122121121212222111221222221121112212212122212221111111111111111111111", "positions_angstrom": [[9.522, 5.212, 6.266], [1.116, 10.161, 7.477], [8.882, 2.516, 6.26], [4.407, 8.344, 12.889], [2.77, 6.05, 5.434], [8.841, 3.885, 12.686], [8.828, 3.955, 5.482], [6.67, 3.954, 8.832], [2.35, 8.626, 5.552], [1.227, 9.735, 5.887], [10.346, 7.868, 12.197], [0.191, 5.499, 11.609], [7.623, 1.512, 5.992], [4.355, 7.966, 10.161], [9.323, 7.994, 6.206], [3.474, 4.442, 8.975], [2.025, 3.406, 5.171], [4.542, 7.228, 8.717], [2.175, 1.933, 7.222], [3.026, 0.667, 11.089], [9.595, 0.519, 12.915], [0.152, 1.306, 8.962], [2.854, 2.204, 11.63], [5.944, 7.46, 7.898], [6.15, 8.318, 6.518], [4.611, 0.493, 11.486], [8.668, 7.663, 11.742], [9.979, 7.941, 9.279], [2.81, 0.675, 9.457], [8.635, 5.38, 7.634], [1.447, 2.0, 5.765], [8.478, 0.93, 10.467], [6.117, 2.56, 10.866], [8.354, 0.238, 11.967], [9.808, 4.146, 11.438], [2.023, 3.555, 11.489], [1.71, 0.561, 5.044], [4.237, 3.048, 9.181], [4.956, 5.96, 11.887], [3.375, 7.465, 6.002], [9.518, 6.581, 5.424], [5.66, 1.548, 12.124], [7.717, 8.217, 6.098], [4.49, 5.667, 9.143], [3.365, 7.484, 7.628], [2.111, 4.739, 6.148], [0.944, 6.895, 11.355], [8.258, 4.146, 8.609], [6.875, 0.624, 7.159], [3.033, 4.495, 7.443], [9.944, 7.774, 7.712], [6.992, 0.806, 12.621], [0.484, 3.047, 11.384], [5.924, 9.937, 6.611], [8.842, 2.826, 7.857], [9.93, 9.49, 9.654], [4.935, 7.755, 5.547], [0.576, 4.932, 6.646], [10.242, 9.147, 5.518], [0.88, 7.307, 9.798], [9.288, 0.384, 9.165], [5.776, 2.678, 9.253], [5.98, 1.523, 8.151], [8.793, 7.237, 10.155], [4.113, 7.307, 11.676], [8.869, 4.264, 10.108], [8.066, 9.138, 11.841], [1.67, 0.915, 8.374], [10.326, 1.927, 5.888], [8.086, 10.448, 8.004], [2.341, 4.422, 10.135], [2.454, 7.018, 11.871], [4.634, 3.445, 19.603], [2.604, 10.269, 14.457], [1.349, 4.583, 23.951], [3.522, 8.496, 14.644], [8.354, 6.028, 22.421], [7.766, 9.989, 16.772], [9.999, 4.08, 17.79], [10.223, 7.482, 19.83], [6.749, 4.502, 14.375], [1.467, 0.98, 20.32], [6.598, 2.192, 21.945], [8.47, 5.245, 18.116], [1.343, 2.139, 23.889], [6.421, 1.213, 18.17], [3.098, 3.435, 23.528], [5.112, 6.252, 20.176], [6.599, 3.442, 23.532], [0.577, 5.25, 15.071], [4.852, 9.834, 23.948], [3.174, 1.989, 19.863], [10.096, 7.435, 21.93], [1.023, 0.112, 18.596], [7.993, 0.983, 20.212], [6.049, 9.231, 18.879], [4.922, 10.423, 17.454], [6.004, 2.777, 15.322], [6.602, 10.162, 22.135], [8.355, 9.84, 23.946], [6.467, 2.349, 19.87], [3.102, 4.906, 22.136], [8.507, 8.721, 19.508], [6.638, 7.503, 19.767], [10.099, 10.161, 22.124], [6.494, 6.477, 17.96], [3.097, 2.185, 21.94], [1.995, 3.066, 18.65], [4.852, 0.776, 22.426], [10.102, 8.689, 23.514], [1.35, 0.773, 22.413], [10.091, 2.189, 21.934], [2.359, 4.453, 12.819], [7.88, 2.147, 15.581], [8.383, 6.251, 20.039], [8.35, 2.147, 23.897], [4.852, 6.024, 22.424], [3.147, 0.525, 18.224], [3.104, 8.687, 23.518], [6.612, 7.44, 21.939], [3.106, 7.433, 21.935], [3.104, 10.158, 22.127], [4.846, 4.586, 23.956], [5.533, 4.299, 16.653], [4.69, 1.358, 16.033], [1.352, 7.392, 23.884], [4.894, 1.01, 20.334], [9.481, 0.534, 15.969], [4.892, 5.066, 18.497], [8.362, 7.396, 23.896], [6.601, 4.913, 22.142], [1.74, 7.529, 14.724], [8.35, 0.78, 22.419], [1.351, 6.02, 22.417], [1.281, 4.872, 18.474], [4.845, 2.142, 23.902], [7.156, 3.973, 18.936], [4.857, 7.393, 23.894], [8.352, 4.59, 23.953], [10.101, 4.907, 22.132], [3.071, 5.566, 17.914], [6.607, 8.69, 23.524], [10.098, 3.436, 23.524], [1.353, 9.834, 23.939], [6.67, 4.746, 12.237], [2.882, 3.764, 15.425], [0.114, 2.075, 15.173], [4.029, 6.317, 14.874], [6.183, 6.143, 15.651], [10.241, 6.649, 17.961], [2.43, 5.262, 14.522], [5.312, 2.542, 13.355], [9.578, 0.611, 18.111], [10.263, 7.23, 15.798], [2.024, 10.118, 11.69], [7.898, 6.565, 12.577], [1.034, 5.899, 20.177], [4.699, 8.871, 16.219], [7.84, 10.318, 18.624], [0.983, 8.811, 19.194], [8.425, 5.788, 16.108], [0.727, 9.706, 13.316], [0.993, 0.164, 16.617], [2.332, 1.581, 15.678], [9.277, 3.799, 14.89], [9.828, 9.247, 15.112]]}, "structure_after_r2SCAN": {"cell_angstrom": [10.5, 10.5, 29.0], "elements": "Si O Si O O O O O O Si O O O O Si Si O Si O Si O O O O Si O Si Si O O Si O O Si Si Si O O O Si O Si O O O Si Si Si Si O O O O O O O O O O O Si Si O O Si O O Si O O O O O O O Hf Hf O O Hf O O O Hf O O Hf O Hf O O Hf O Hf O O Hf Hf O O Hf O O Hf O O O O Hf Hf Hf O O O O O Hf O Hf O O O O O O O O Hf Hf O O O Hf Hf Hf O O O O O O Hf Hf O Dy O O O Dy O Ta O O Dy O O O O Ta O O Dy O Dy Dy O", "tags": "0001010000110101000111100111100111110110010100100001100100011101111000111121211111212121212121111122121121212222111221222221121112212212122212221111111111111111111111", "positions_angstrom": [[9.522, 5.212, 6.266], [1.116, 10.161, 7.477], [8.882, 2.516, 6.26], [4.489, 8.342, 12.891], [2.77, 6.05, 5.434], [8.899, 3.99, 12.638], [8.828, 3.955, 5.482], [6.67, 3.954, 8.832], [2.35, 8.626, 5.552], [1.227, 9.735, 5.887], [10.385, 7.83, 12.134], [0.265, 5.501, 11.497], [7.623, 1.512, 5.992], [4.396, 7.974, 10.151], [9.323, 7.994, 6.206], [3.473, 4.437, 8.974], [2.025, 3.406, 5.171], [4.542, 7.228, 8.717], [2.175, 1.933, 7.222], [2.955, 0.56, 11.023], [9.45, 0.649, 13.017], [0.155, 1.314, 8.953], [2.768, 2.09, 11.6], [5.944, 7.46, 7.898], [6.15, 8.318, 6.518], [4.549, 0.369, 11.331], [8.717, 7.695, 11.725], [10.008, 7.955, 9.274], [2.843, 0.662, 9.39], [8.635, 5.38, 7.634], [1.447, 2.0, 5.765], [8.51, 0.975, 10.47], [6.069, 2.509, 10.845], [8.305, 0.285, 11.959], [9.865, 4.169, 11.397], [2.015, 3.489, 11.488], [1.71, 0.561, 5.044], [4.234, 3.045, 9.14], [5.072, 6.002, 11.871], [3.375, 7.465, 6.002], [9.518, 6.581, 5.424], [5.53, 1.432, 12.041], [7.717, 8.217, 6.098], [4.49, 5.664, 9.142], [3.365, 7.484, 7.628], [2.111, 4.739, 6.148], [1.024, 6.903, 11.301], [8.258, 4.146, 8.609], [6.875, 0.624, 7.159], [3.033, 4.495, 7.443], [9.944, 7.774, 7.712], [6.885, 0.739, 12.545], [0.468, 3.019, 11.29], [5.924, 9.937, 6.611], [8.842, 2.826, 7.857], [9.93, 9.501, 9.642], [4.935, 7.755, 5.547], [0.576, 4.932, 6.646], [10.242, 9.147, 5.518], [0.928, 7.338, 9.752], [9.292, 0.393, 9.164], [5.761, 2.67, 9.241], [5.98, 1.523, 8.151], [8.818, 7.237, 10.14], [4.18, 7.322, 11.674], [8.834, 4.293, 10.115], [8.155, 9.185, 11.771], [1.67, 0.915, 8.374], [10.326, 1.927, 5.888], [8.086, 10.448, 8.004], [2.378, 4.385, 10.161], [2.534, 6.986, 11.808], [4.296, 3.529, 18.904], [2.626, 10.335, 14.092], [0.972, 4.643, 23.339], [3.358, 8.545, 14.543], [7.977, 6.088, 21.809], [7.563, 9.998, 16.241], [9.568, 4.141, 17.237], [9.917, 7.589, 19.273], [6.53, 4.318, 13.861], [1.088, 1.039, 19.707], [6.22, 2.252, 21.333], [8.086, 5.368, 17.627], [0.966, 2.199, 23.277], [6.244, 1.339, 17.598], [2.721, 3.495, 22.916], [4.756, 6.352, 19.536], [6.222, 3.502, 22.92], [0.674, 5.236, 15.28], [4.475, 9.894, 23.336], [2.703, 2.195, 19.265], [9.719, 7.495, 21.318], [0.664, 0.119, 17.98], [7.675, 1.085, 19.667], [5.838, 9.382, 18.468], [4.544, 10.603, 17.369], [5.819, 2.694, 15.068], [6.225, 10.222, 21.523], [7.978, 9.9, 23.334], [6.127, 2.444, 19.277], [2.725, 4.966, 21.524], [8.244, 8.814, 18.957], [6.329, 7.597, 19.197], [9.722, 10.221, 21.512], [6.248, 6.601, 17.373], [2.72, 2.245, 21.328], [1.561, 3.317, 18.15], [4.475, 0.836, 21.814], [9.725, 8.749, 22.902], [0.973, 0.833, 21.801], [9.714, 2.249, 21.322], [2.253, 4.37, 12.844], [7.736, 2.132, 15.206], [8.034, 6.352, 19.514], [7.973, 2.207, 23.285], [4.475, 6.084, 21.812], [2.606, 0.825, 17.584], [2.726, 8.747, 22.906], [6.235, 7.5, 21.327], [2.729, 7.493, 21.323], [2.727, 10.218, 21.515], [4.469, 4.646, 23.344], [5.503, 4.381, 16.187], [4.503, 1.311, 15.786], [0.975, 7.452, 23.271], [4.447, 1.042, 19.54], [9.176, 0.467, 15.312], [4.584, 5.199, 17.859], [7.985, 7.456, 23.284], [6.224, 4.973, 21.53], [1.493, 7.847, 14.47], [7.973, 0.84, 21.807], [0.974, 6.08, 21.805], [0.881, 5.067, 17.73], [4.468, 2.202, 23.29], [6.868, 4.081, 18.513], [4.48, 7.453, 23.282], [7.974, 4.65, 23.341], [9.724, 4.967, 21.52], [2.768, 5.614, 17.129], [6.23, 8.75, 22.912], [9.72, 3.496, 22.912], [0.976, 9.894, 23.326], [6.828, 4.773, 11.846], [3.048, 3.544, 15.3], [0.062, 2.116, 14.993], [3.868, 6.353, 14.702], [6.14, 6.114, 14.903], [9.823, 6.757, 17.431], [2.461, 5.082, 14.617], [4.975, 2.265, 13.269], [9.314, 0.748, 17.546], [9.983, 7.274, 15.3], [1.892, 9.992, 11.48], [7.896, 6.629, 12.566], [0.712, 5.988, 19.528], [4.147, 9.01, 16.267], [7.629, 10.422, 18.07], [0.742, 8.861, 18.683], [8.219, 5.808, 15.57], [0.703, 9.699, 13.257], [0.624, -0.153, 15.96], [2.194, 1.483, 15.395], [9.205, 3.744, 14.868], [9.354, 9.096, 14.515]]}, "notes_on_the_results": {"known_limit": "Where our DFT code holds a lanthanide's 4f shell in the core, it uses pslibrary's PAW files with an added f projector. That projector was set by agreement with VASP, so a repeat in VASP isn't wholly independent. "}, "run_times": ["melt and quench of 2 cells with the learned potential PET-MAD, 64 runs (166 atoms): 2,088 to 6,981 s each on 4 vCPUs (AMD EPYC, Intel Xeon).", "r²SCAN relaxation in our DFT code, 127 runs (166 atoms): 126 to 1,321 s each on 16 vCPUs (AMD EPYC, Intel Xeon).", "HSE06 single point in our DFT code, 4 runs (166 atoms): 553 to 970 s each on 16 vCPUs (AMD EPYC, Intel Xeon)."]}